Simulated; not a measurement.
{"formula": "AuH3SI3", "space_group": "Pc", "property": "plasma frequency and Fermi velocity", "method": {"name": "r²SCAN+rVV10", "program": "The DFT code and BoltzTraP2 26.3.1", "known_error": "In our tests on 28 metals, its plasma frequencies missed the measured ones by 13% in the median and were mostly too high, most of all in the magnets Fe and FeSn, at 1.7 and 2.6 times the measured."}, "notes": ["BoltzTraP2 interpolated the bands from 706 irreducible k-points. The sums over the Fermi surface are at 300 K, without spin–orbit coupling. The plasma frequency is Drude's, unscreened. All electrons are taken to have one mean free path λ, which isn't calculated. Correlations that make electrons heavier are left out."], "caution": "Some of these results are doubtful; see the notes after them.", "structure": {"cell": {"a": 5.662, "b": 8.122, "c": 8.592, "beta": 92.67}, "sites": [["Au", "2a", 0, 0.249, 0], ["H", "2a", 0.3083, 0.161, 0.4216], ["H", "2a", 0.3153, 0.3541, 0.5722], ["H", "2a", 0.5369, 0.1614, 0.608], ["S", "2a", 0.4817, 0.2656, 0.488], ["I", "2a", 0.0136, 0.4978, 0.1993], ["I", "2a", 0.4996, 0.2434, 0.997], ["I", "2a", 0.9821, 0.0003, 0.3018]], "relaxed_in": "r²SCAN+rVV10", "starting_structure": "a calculated one from the Alexandria database"}, "values": {"plasma_frequency_eV": 2.75, "rms_fermi_velocity_1e5_m_per_s": 10.2, "resistivity_times_mean_free_path_1e-16_ohm_m2": 66.6, "lowest_plasma_frequency_eV": 0.49, "highest_plasma_frequency_eV": 4.71, "resistivity_times_mean_free_path_along_best_axis_1e-16_ohm_m2": 22.8, "resistivity_times_mean_free_path_along_worst_axis_1e-16_ohm_m2": null}, "ground_state": {"method": "r²SCAN+rVV10", "program": "dft", "energy_above_hull_meV_per_atom": 0, "magnetic_order": "none"}, "notes_on_the_results": {"notes": ["The plasma frequency is 4.71 eV along a, 0.53 normal to the ab plane and 0.49 along b, with a root mean square of 2.75. On their own k-mesh, these sums have 0.068 states per eV and atom at the Fermi level.", "The resistivity times λ is 22.8 × 10⁻¹⁶ Ω m² along a, 1700 normal to the ab plane and 1900 along b, with a harmonic mean of 66.6. A product of over 999 isn't given as a value, since it is only rough, and the k-mesh's noise can make it far too low.", "Its free electrons move almost only along one direction. Such a metal often opens a gap by a Peierls distortion, which needs a larger cell or less symmetry than the relaxation allows.", "The remaining notes are on the crystal's structure and ground state.", "The crystal's relaxation began in space group P1 with 16 atoms in the primitive cell, and ended within 0.03 Å of the higher symmetry of space group Pc."]}, "run_times": {"this_property": ["r²SCAN+rVV10 single point with band energies, 5 runs (16 atoms, 112 k-points): from 39 s (bands at 98 k-points) to 1.9 min (bands at 706 k-points) on 16 vCPUs (Intel Xeon), summing to 6.4 min.", "BoltzTraP2, band interpolation and Boltzmann transport, 3 runs (16 atoms, 2 bands): from 2 s (260 irreducible k-points) to 3 s (706 irreducible k-points) on 4 vCPUs (AMD EPYC), summing to 8 s.", "Together these used 1.7 vCPU-hours."]}}